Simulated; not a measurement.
{"formula": "Ir", "space_group": "Fm-3m", "property": "phonon-limited electrical resistivity", "method": {"name": "Harmonic phonons and their coupling to the electrons by linear response in r²SCAN, without spin–orbit coupling, and then the Boltzmann equation, whose result our own script scales to the converged plasma energy", "program": "dft", "known_error": "In our tests it gave 0.8 to 1.4 times the measured resistivities of 15 elements, and over twice that of Cd."}, "notes": ["The mesh of phonons stands for a supercell 14 Å wide. The electrons' smearing of 0.4 eV, with which the phonons were calculated, can hide a weak charge-density wave.", "The wire is a square one, whose walls scatter every electron diffusely.", "Spin–orbit coupling is left out, which may matter with Ir.", "In our tests on 20 superconductors, λ in r²SCAN was typically 1.5 times the value inferred from experiment."], "caution": "Some of these results are doubtful; see the notes after them.", "structure": {"cell": {"a": 3.844}, "sites": [["Ir", "4a", 0, 0, 0]], "relaxed_in": "r²SCAN", "starting_structure": "a measured one from the Crystallography Open Database"}, "values": {"resistivity_300K_microohm_cm": 4.7, "resistivity_rise_300K_percent_per_K": 0.36, "resistivity_77K_microohm_cm": 0.69, "resistivity_of_8nm_wire_along_best_of_three_axes_300K_microohm_cm": 10, "current_weighted_mean_free_path_300K_nm": 8.6, "drude_lifetime_300K_fs": 8.9, "electronic_thermal_conductivity_by_wiedemann_franz_300K_W_per_m_K": 160, "plasma_energy_eV": 10.8, "root_mean_square_fermi_speed_1e6_m_per_s": 0.86, "states_of_both_spins_at_fermi_level_per_eV_per_atom": 0.86, "electron_phonon_coupling_lambda": 0.43, "transport_electron_phonon_coupling": 0.49, "phonon_energy_below_which_half_of_the_transport_coupling_lies_meV": 18}, "measured": ["The measured resistivity is 5.2 μΩ cm, extrapolated to the bulk, at 295 K, by fitting resistivity against thickness, on single-crystal films (Jog and Gall, Journal of Applied Physics, 2021).", "A measured resistivity includes scattering by defects, and in a magnet by spins.", "Measured: electron–phonon coupling constant 0.34 (by McMillan's formula, inverted McMillan formula from Tc and the Debye temperature).", "Measured: electron–phonon coupling constant 0.34 (by McMillan's formula).", "Measured: resistivity 4.7 μΩ cm (fcc, 298 K).", "Measured: resistivity 5.3 μΩ cm (fcc, 273 K).", "Measured: resistivity 4.7 μΩ cm (cubic, 273 K)."], "ground_state": {"method": "r²SCAN", "program": "dft", "energy_above_hull_meV_per_atom": 0, "magnetic_order": "none"}, "notes_on_the_results": {"notes": ["In μΩ cm, the resistivity is 1207 times the transport coupling, λ_tr, over the square of the plasma energy in eV, times 0.96 for how fully 300 K excites the phonons, and times 0.97 for the rest: the current favours the states that scatter least, and the bands change within kT of the Fermi level. The rise with temperature and the value at 77 K are by Ziman's formula, which at 77 K lay 10 to 80% above the full Boltzmann equation in our tests.", "The mean free path isn't scaled to the converged plasma energy, and its convergence with the mesh for the Fermi surface wasn't checked. With an eighth of the points on the mesh for the Fermi surface, the resistivity comes out 2% higher, and the wire's differs by under 1%. The full mesh's density of states is within 3% of the converged one. The phonons' own mesh wasn't refined. The phonons were calculated directly at none of the wavevectors that would double the primitive cell, so an instability there could be missed.", "The remaining notes are on the crystal's structure and ground state.", "Learned potentials relaxed some other structures of this formula and put them higher, and DFT didn't calculate them, so one may still be lower."]}, "run_times": {"this_property": ["r²SCAN single point (1 atom, 9×9×9 k-mesh): 1 s on 4 vCPUs (Intel Xeon).", "r²SCAN relaxation, 2 runs (1 atom, 4 steps): 5 s (18×18×18 k-mesh) and 7 s (24×24×24 k-mesh) on 4 vCPUs (AMD EPYC).", "r²SCAN DFPT electron–phonon coupling with its ground state, Boltzmann resistivity and Eliashberg equations (1 atom, 15×15×15 k-mesh, 5×5×5 q-mesh, 44×44×44 fine k- and q-mesh): 10 min on 16 vCPUs (AMD EPYC).", "Together these used 2.8 vCPU-hours."]}}